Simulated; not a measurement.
{"formula": "MoPd4", "space_group": "I4/m", "property": "Bader charges", "method": {"name": "r²SCAN, with Bader's analysis of the density", "program": "our DFT code", "known_error": "In our tests on over 100 crystals, our DFT code's and VASP's mean charges of an element differed by 0.01 e in the median, and by about 0.3 e at most, in perchlorates, where our DFT code's match a calculation with all the electrons."}, "notes": ["A Bader charge is not an oxidation state: in a salt it's usually smaller, and in an alloy it also counts how the atoms share the space.", "Our own script averages the atoms' charges, and gives any maximum of the density on a bond between two like atoms of a non-metal or metalloid to those atoms.", "Electrons between the atoms, as in an electride, count as an atom's unless the density has a maximum there."], "values": {"mean_charges_e": {"Mo": 1.07, "Pd": -0.27}, "mean_basin_volumes_Å3": {"Mo": 13.4, "Pd": 15.2}}, "structure": {"cell": {"a": 6.209, "c": 3.842}, "sites": [["Mo", "2a", 0, 0, 0], ["Pd", "8h", 0.2054, 0.3979, 0]], "relaxed_in": "r²SCAN", "starting_structure": "a calculated one from the Open Quantum Materials Database"}, "ground_state": {"method": "r²SCAN", "program": "our DFT code", "energy_above_hull_meV_per_atom": 11, "magnetic_order": "none"}, "run_times": {"this_property": ["Our DFT code, r²SCAN single point with Bader charges (5 atoms, 1,215 k-points): 13 s on 4 vCPUs (AMD EPYC)."]}}